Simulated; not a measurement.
{"formula": "ZrPdPtIn", "space_group": "F-43m", "property": "plasma frequency and Fermi velocity", "method": {"name": "r²SCAN", "program": "The DFT code and BoltzTraP2 26.3.1", "known_error": "In our tests on 28 metals, its plasma frequencies missed the measured ones by 13% in the median and were mostly too high, most of all in the magnets Fe and FeSn, at 1.7 and 2.6 times the measured."}, "notes": ["BoltzTraP2 interpolated the bands from 256 irreducible k-points. The sums over the Fermi surface are at 300 K, without spin–orbit coupling. The plasma frequency is Drude's, unscreened. All electrons are taken to have one mean free path λ, which isn't calculated. Correlations that make electrons heavier are left out."], "values": {"plasma_frequency_eV": 4.67, "rms_fermi_velocity_1e5_m_per_s": 5.09, "resistivity_times_mean_free_path_1e-16_ohm_m2": 12.0}, "structure": {"cell": {"a": 6.593}, "sites": [["Zr", "4a", 0, 0, 0], ["Pd", "4c", 0.25, 0.25, 0.25], ["Pt", "4d", 0.75, 0.75, 0.75], ["In", "4b", 0.5, 0.5, 0.5]], "relaxed_in": "r²SCAN", "starting_structure": "a calculated one from the Alexandria database"}, "ground_state": {"method": "r²SCAN", "program": "dft", "energy_above_hull_meV_per_atom": 30, "magnetic_order": "none"}, "notes_on_the_results": {"notes": ["On their own k-mesh, these sums have 0.58 states per eV and atom at the Fermi level."]}, "run_times": {"this_property": ["r²SCAN single point with band energies, 5 runs (4 atoms, 9×9×9 k-mesh): from 8 s (bands at 45 k-points) to 19 s (bands at 320 k-points) on 4 vCPUs (AMD EPYC), summing to 66 s.", "BoltzTraP2, band interpolation and Boltzmann transport, 3 runs (4 atoms, 4 bands): from 6 s (104 irreducible k-points) to 9 s (45 irreducible k-points) on 4 vCPUs (Intel Xeon), summing to 22 s.", "Together these used 5.9 vCPU-minutes."]}}